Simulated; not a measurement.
{"material": "amorphous SiO₂/largely crystalline HfO₂ with an oxide layer of 75% Ba and 25% Sr", "family": "dipole layers between amorphous silica and largely crystalline hafnia", "design": {"dopant": "Sr", "codopant": "Ba", "share": 75}, "added_cations_1e14_per_cm2": {"Ba": 5.44, "Sr": 1.81}, "method": "Learned potentials made this structure. NEP89 quenched the two films, and PET-MAD relaxed them, and then, with every mass set to 25 u, melted the middle of the stack at 5000 K, held it at 3200 K for 4.5 ps, cooled it to 1400 K in 9 ps and then to 100 K, and relaxed it. r²SCAN at 500 eV (PAW, Γ point, dipole correction) then relaxed it for up to 12 steps, towards 0.12 eV/Å. Atoms tagged 0 stayed where the potentials put them, and those tagged 2 moved as one body. The undoped stacks' and crystalline oxides' values were calculated beforehand in the DFT code, with the same PAW files. A threshold shift is the vacuum step of a blank, which is the same stack with a layer of HfO₂, less this stack's.", "check_against_measurements": "This method missed its check: for six elements, differences between mean shifts were 0.32 V off, where 0.25 was allowed and predicting no change gives 0.44. That supports a large change's direction, and not its size. The other quantities are unchecked. No measured shift was compared for Ba. Measured with Sr alone, in other stacks: the most negative of five caps of unknown dose (Kirsch et al., Applied Physics Letters, 2008), whose shifts were 0.25 to 0.6 V in size (Sivasubramani et al., VLSI Symposium 2007).", "limits": "There is no silicon channel, gate metal or fixed charge, and the layer was put at the interface by hand. The potentials have no explicit long-range electrostatics. PET-MAD's energies favour large dipoles more than r²SCAN's do, so it probably exaggerates differences between layers. The slab's free faces can set its gap. The melt's height is fixed by an assumed volume for each oxide, which the added thickness mostly repeats.", "note": "This is one small glass. Its step scatters from glass to glass by 0.6 to 1.2 V, depending on the layer, so only the mean of many is a prediction. A state's shares are as the DFT code divides it among the atoms, and another division would give other shares.", "zero_of_the_shifts": "The blank only adds HfO₂ to HfO₂, which should shift nothing, yet its vacuum step lies 0.26 ± 0.05 V from that of the stack with no layer, for an unknown cause. So the zero of these shifts is unsure by about that much, and those from the blank were mostly more negative than the measured ones.", "threshold_shift_of_all_cells_V": {"mean": -1.369, "standard_error": 0.078, "cells": 128, "mean_from_the_stack_with_no_layer": -1.104}, "r2SCAN": {"vacuum_step_hafnia_less_silica_eV": -1.013, "slab_gap_eV": 3.743, "highest_filled_state_shares": {"O": 0.94, "Si": 0.05, "Hf": 0.0, "Sr": 0.0, "Ba": 0.0}, "lowest_empty_state_shares": {"O": 0.44, "Si": 0.0, "Hf": 0.54, "Sr": 0.0, "Ba": 0.02}, "threshold_shift_V": -0.576, "largest_force_left_eV_per_angstrom": 0.103, "dopants": {"Ba": {"effective_coordination_number": 5.98, "oxygen_bond_angstrom": 2.728, "share_of_its_oxygens_on_Si": 0.27, "share_of_its_oxygens_on_Hf": 0.73}, "Sr": {"effective_coordination_number": 4.91, "oxygen_bond_angstrom": 2.508, "share_of_its_oxygens_on_Si": 0.56, "share_of_its_oxygens_on_Hf": 0.44}}, "Si_O_Si_bridges": 45, "oxygens_on_one_Si": 6, "O_O_bonds": 0}, "structure_from_the_learned_potentials": {"cell_angstrom": [10.5, 10.5, 30.0], "elements": "O Si O O Si O O O O O O O Si Si O O Si Si O O Si O O O O O O Si Si O Si Si O Si Si Si O Si O O O Si Si O O O O O Si Si O O Si Si O O O O O O Si O O O O Si O O O O Si O O O O Hf O O Hf O O O O O O O Hf O O O O O O Hf O O O O Hf O O O Hf Hf O O Hf Hf O O O O O O O O Hf O Hf O Hf Hf O Hf O Hf O Hf O Hf Hf O Hf O O Hf O Hf Hf O O Hf O Hf Sr O Ba O O O Sr Ba Ba Ba Ba O O O Ba O", "tags": "1110101000100111000001001001111110110001010111110001001000010100101100101222221122111122212121221122121111222111111212221222212121112121222112111111111111111111", "positions_angstrom": [[2.7, 5.465, 10.463], [3.14, 6.662, 11.442], [1.118, 3.74, 12.257], [10.174, 3.996, 5.446], [2.654, 3.177, 12.348], [6.128, 1.006, 5.924], [3.206, 3.034, 10.757], [4.032, 7.667, 8.547], [0.287, 7.834, 7.762], [8.171, 8.088, 8.111], [4.982, 0.337, 12.86], [9.475, 1.37, 5.837], [5.433, 10.312, 6.818], [3.616, 4.283, 9.786], [9.882, 8.771, 10.11], [8.094, 1.208, 9.718], [9.619, 8.668, 8.511], [2.504, 10.096, 7.08], [2.319, 4.42, 5.824], [2.261, 8.677, 6.278], [0.765, 8.012, 6.217], [6.87, 6.78, 10.205], [1.303, 0.606, 6.707], [10.314, 9.224, 5.606], [7.035, 10.142, 11.541], [5.412, 8.695, 6.5], [7.575, 3.194, 5.748], [0.678, 7.071, 12.952], [5.452, 0.117, 11.362], [5.171, 4.717, 9.961], [0.102, 9.635, 11.318], [7.701, 3.684, 12.73], [10.201, 4.139, 10.049], [4.936, 7.294, 7.243], [5.906, 5.719, 10.986], [10.447, 4.581, 11.58], [6.409, 2.52, 8.05], [6.594, 1.3, 9.111], [6.242, 6.45, 7.69], [3.552, 4.215, 13.213], [8.523, 5.543, 8.67], [8.134, 0.844, 11.298], [10.264, 0.127, 6.491], [9.189, 4.282, 12.556], [0.155, 6.183, 11.694], [4.746, 6.614, 11.733], [9.487, 0.236, 11.888], [5.595, 1.432, 10.387], [9.132, 2.937, 6.154], [0.816, 5.0, 6.078], [6.099, 10.469, 8.301], [2.633, 7.99, 10.666], [6.217, 2.586, 6.425], [9.75, 4.507, 8.543], [2.364, 6.929, 12.871], [9.269, 3.171, 7.758], [0.504, 5.069, 7.676], [4.152, 6.164, 6.366], [0.719, 6.55, 5.514], [4.556, 9.558, 10.516], [3.755, 4.588, 6.597], [0.328, 6.579, 14.411], [2.544, 9.824, 8.672], [3.454, 4.271, 8.161], [1.455, 10.376, 11.138], [7.463, 6.754, 8.683], [6.741, 4.767, 11.973], [7.697, 2.154, 12.145], [3.888, 0.28, 6.677], [4.923, 3.544, 6.098], [3.451, 8.831, 9.566], [9.679, 10.195, 7.954], [6.217, 1.933, 19.929], [2.74, 2.438, 22.534], [0.014, 2.429, 22.729], [4.144, 7.679, 23.024], [2.772, 0.681, 24.485], [8.024, 0.681, 24.486], [0.655, 3.395, 18.288], [4.324, 7.602, 20.893], [0.008, 5.926, 22.733], [8.018, 4.18, 24.5], [4.412, 4.347, 20.892], [7.961, 5.679, 17.892], [2.555, 1.845, 13.251], [4.047, 7.957, 16.186], [9.391, 4.176, 23.025], [2.768, 4.178, 24.495], [0.333, 0.674, 24.544], [2.457, 10.413, 15.528], [2.731, 5.924, 22.537], [5.122, 6.033, 18.644], [7.981, 5.924, 22.539], [8.773, 5.795, 19.761], [7.991, 2.44, 22.539], [0.014, 9.424, 22.725], [3.96, 0.683, 20.933], [2.139, 2.989, 19.56], [1.482, 2.429, 24.117], [8.021, 7.677, 24.49], [5.388, 8.933, 18.347], [5.579, 7.684, 24.554], [9.406, 0.612, 17.776], [8.058, 2.532, 20.43], [0.057, 5.304, 18.907], [9.259, 4.147, 20.939], [4.144, 4.18, 23.024], [6.733, 2.432, 24.121], [5.26, 9.428, 22.732], [0.76, 1.351, 17.778], [7.01, 4.526, 19.935], [9.233, 2.518, 18.759], [9.597, 7.571, 20.797], [4.074, 0.678, 18.498], [9.271, 0.486, 15.874], [0.329, 7.677, 24.549], [5.743, 7.339, 17.017], [5.584, 0.68, 24.547], [9.396, 7.675, 23.021], [5.577, 4.18, 24.553], [8.425, 9.206, 20.19], [4.15, 0.682, 23.02], [2.769, 7.677, 24.492], [6.728, 5.929, 24.124], [5.265, 2.433, 22.732], [6.304, 4.382, 17.785], [5.257, 5.932, 22.738], [4.276, 9.411, 19.897], [2.738, 9.427, 22.536], [5.684, 6.043, 20.509], [3.644, 9.825, 16.893], [9.023, 0.669, 20.903], [1.48, 9.424, 24.117], [7.009, 2.621, 17.058], [7.99, 9.427, 22.537], [4.077, 2.584, 19.949], [0.326, 4.176, 24.551], [9.401, 0.676, 23.019], [6.731, 9.429, 24.119], [2.647, 9.026, 18.965], [9.905, 9.488, 18.915], [1.477, 5.924, 24.121], [7.564, 0.003, 18.643], [6.019, 1.151, 17.929], [0.887, 1.69, 15.192], [7.19, 7.879, 15.855], [5.012, 2.482, 14.533], [7.204, 7.425, 20.078], [5.671, 5.395, 16.211], [1.159, 3.83, 16.474], [2.746, 9.942, 13.048], [1.727, 6.717, 20.231], [8.609, 5.664, 15.365], [2.753, 5.645, 15.288], [7.444, 9.913, 14.494], [7.309, 3.622, 14.254], [5.338, 0.277, 16.199], [4.719, 3.141, 18.15], [1.259, 0.489, 20.335], [0.243, 8.61, 12.644]]}, "structure_after_r2SCAN": {"cell_angstrom": [10.5, 10.5, 30.0], "elements": "O Si O O Si O O O O O O O Si Si O O Si Si O O Si O O O O O O Si Si O Si Si O Si Si Si O Si O O O Si Si O O O O O Si Si O O Si Si O O O O O O Si O O O O Si O O O O Si O O O O Hf O O Hf O O O O O O O Hf O O O O O O Hf O O O O Hf O O O Hf Hf O O Hf Hf O O O O O O O O Hf O Hf O Hf Hf O Hf O Hf O Hf O Hf Hf O Hf O O Hf O Hf Hf O O Hf O Hf Sr O Ba O O O Sr Ba Ba Ba Ba O O O Ba O", "tags": "1110101000100111000001001001111110110001010111110001001000010100101100101222221122111122212121221122121111222111111212221222212121112121222112111111111111111111", "positions_angstrom": [[2.692, 5.461, 10.407], [3.102, 6.626, 11.43], [1.184, 3.904, 12.252], [10.174, 3.996, 5.446], [2.603, 3.082, 12.245], [6.128, 1.006, 5.924], [3.075, 2.956, 10.634], [4.032, 7.667, 8.547], [0.287, 7.834, 7.762], [8.171, 8.088, 8.111], [4.871, 0.224, 12.756], [9.475, 1.37, 5.837], [5.433, 10.312, 6.818], [3.584, 4.243, 9.775], [9.797, 8.764, 10.113], [8.066, 1.256, 9.784], [9.619, 8.668, 8.511], [2.504, 10.096, 7.08], [2.319, 4.42, 5.824], [2.261, 8.677, 6.278], [0.765, 8.012, 6.217], [6.832, 6.747, 10.196], [1.303, 0.606, 6.707], [10.314, 9.224, 5.606], [6.981, 10.12, 11.489], [5.412, 8.695, 6.5], [7.575, 3.194, 5.748], [0.562, 7.044, 12.896], [5.402, 0.083, 11.274], [5.144, 4.633, 10.024], [0.02, 9.645, 11.296], [7.699, 3.688, 12.773], [10.23, 4.101, 10.022], [4.936, 7.294, 7.243], [5.883, 5.68, 11.001], [10.425, 4.57, 11.545], [6.409, 2.52, 8.05], [6.594, 1.3, 9.111], [6.242, 6.45, 7.69], [3.646, 4.041, 13.014], [8.523, 5.543, 8.67], [8.062, 0.857, 11.364], [10.264, 0.127, 6.491], [9.227, 4.071, 12.493], [-0.025, 6.186, 11.638], [4.711, 6.585, 11.737], [9.432, 0.253, 11.923], [5.54, 1.424, 10.35], [9.132, 2.937, 6.154], [0.816, 5.0, 6.078], [6.099, 10.469, 8.301], [2.625, 7.99, 10.686], [6.217, 2.586, 6.425], [9.75, 4.507, 8.543], [2.239, 6.807, 12.811], [9.269, 3.171, 7.758], [0.504, 5.069, 7.676], [4.152, 6.164, 6.366], [0.719, 6.55, 5.514], [4.575, 9.503, 10.425], [3.755, 4.588, 6.597], [0.159, 6.53, 14.33], [2.544, 9.824, 8.672], [3.454, 4.271, 8.161], [1.356, 10.386, 11.045], [7.463, 6.754, 8.683], [6.782, 4.788, 11.99], [7.529, 2.119, 12.247], [3.888, 0.28, 6.677], [4.923, 3.544, 6.098], [3.422, 8.801, 9.546], [9.679, 10.195, 7.954], [5.453, 1.439, 19.6], [1.956, 1.946, 22.177], [-0.77, 1.938, 22.372], [3.36, 7.187, 22.667], [1.988, 0.189, 24.128], [7.239, 0.19, 24.128], [-0.139, 2.919, 17.961], [3.535, 7.104, 20.55], [-0.776, 5.434, 22.376], [7.234, 3.688, 24.143], [3.624, 3.847, 20.546], [7.073, 5.357, 17.677], [2.353, 1.781, 13.163], [3.544, 7.461, 15.871], [8.606, 3.685, 22.667], [1.984, 3.686, 24.138], [-0.451, 0.183, 24.187], [1.786, 9.935, 15.236], [1.947, 5.432, 22.18], [4.32, 5.521, 18.344], [7.197, 5.432, 22.182], [7.98, 5.347, 19.518], [7.206, 1.948, 22.182], [-0.77, 8.932, 22.368], [3.176, 0.187, 20.577], [1.375, 2.541, 19.201], [0.697, 1.937, 23.76], [7.236, 7.185, 24.133], [4.724, 8.464, 18.069], [4.795, 7.192, 24.197], [8.667, 0.152, 17.39], [7.294, 2.036, 20.078], [-0.811, 4.873, 18.487], [8.526, 3.645, 20.583], [3.36, 3.689, 22.667], [5.948, 1.94, 23.764], [4.476, 8.937, 22.375], [0.009, 0.912, 17.416], [6.248, 4.02, 19.648], [8.458, 2.044, 18.398], [8.835, 7.1, 20.439], [3.328, 0.173, 18.151], [8.566, 0.03, 15.495], [-0.455, 7.186, 24.192], [5.207, 6.82, 16.8], [4.8, 0.189, 24.19], [8.612, 7.183, 22.664], [4.792, 3.688, 24.196], [7.661, 8.749, 19.8], [3.365, 0.19, 22.663], [1.984, 7.185, 24.134], [5.944, 5.438, 23.767], [4.481, 1.941, 22.374], [5.573, 3.89, 17.5], [4.473, 5.44, 22.381], [3.541, 8.912, 19.563], [1.954, 8.936, 22.179], [4.898, 5.541, 20.189], [2.979, 9.285, 16.555], [8.279, 0.174, 20.543], [0.696, 8.933, 23.759], [6.268, 2.148, 16.717], [7.206, 8.936, 22.18], [3.313, 2.082, 19.602], [-0.458, 3.684, 24.193], [8.616, 0.185, 22.662], [5.946, 8.937, 23.761], [1.944, 8.49, 18.583], [9.154, 9.006, 18.528], [0.692, 5.432, 23.764], [6.842, -0.437, 18.29], [5.256, 0.664, 17.58], [0.265, 1.263, 14.839], [6.689, 7.391, 15.726], [5.084, 2.372, 14.278], [6.403, 6.956, 19.794], [4.94, 4.884, 15.937], [0.31, 3.456, 16.165], [2.639, 9.87, 12.934], [1.009, 6.174, 19.828], [8.688, 5.483, 15.64], [2.377, 5.14, 15.037], [6.766, 9.314, 14.24], [7.374, 3.702, 14.312], [4.661, -0.221, 15.859], [3.987, 2.635, 17.82], [0.506, -0.023, 19.948], [0.21, 8.602, 12.589]]}, "run_times": ["melt and quench of 2 cells with the learned potential PET-MAD, 64 runs (160 atoms): 3,698 to 8,943 s each on 4 vCPUs (AMD EPYC, Intel Xeon).", "r²SCAN relaxation, 128 runs (160 atoms): 133 to 767 s each on 16 vCPUs (AMD EPYC, Intel Xeon).", "HSE06 single point, 4 runs (160 atoms): 456 to 1,087 s each on 16 vCPUs (AMD EPYC, Intel Xeon)."]}